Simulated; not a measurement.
{"formula": "Tb2S3", "space_group": "Pnma", "property": "Bader charges", "method": {"name": "r²SCAN, with Bader's analysis of the density", "program": "our DFT code", "known_error": "In our tests on ten compounds of lanthanides with 4f in the core, our DFT code's charge on the lanthanide was 0.03 to 0.08 e higher than VASP's, and no other element's differed by more."}, "notes": ["A Bader charge is not an oxidation state: in a salt it's usually smaller, and in an alloy it also counts how the atoms share the space.", "Our own script averages the atoms' charges, and gives any maximum of the density on a bond between two like atoms of a non-metal or metalloid to those atoms.", "The remaining notes are on the crystal's structure and ground state.", "Tb is calculated as trivalent, with its 4f electrons held in the core, so their moment and levels are left out. Its PAW file is pslibrary's, regenerated with an added f projector that was set by agreement with VASP."], "values": {"mean_charges_e": {"Tb": 1.95, "S": -1.3}, "mean_basin_volumes_Å3": {"Tb": 15.8, "S": 25.8}}, "structure": {"cell": {"a": 10.676, "b": 3.886, "c": 10.503}, "sites": [["Tb", "4c", 0.01, 0.25, 0.1866], ["Tb", "4c", 0.1919, 0.25, 0.504], ["S", "4c", 0.1193, 0.25, 0.9444], ["S", "4c", 0.2724, 0.25, 0.1961], ["S", "4c", 0.454, 0.25, 0.8731]], "relaxed_in": "r²SCAN", "starting_structure": "a calculated one from the Materials Project"}, "ground_state": {"method": "r²SCAN", "program": "our DFT code", "energy_above_hull_meV_per_atom": 0, "magnetic_order_without_4f_moments": "none"}, "notes_on_the_results": {"notes": ["The remaining notes are on the crystal's structure and ground state.", "At its size, the gap in r²SCAN is typically 20 to 40% too narrow, by our tests, and can be under half the real one."]}, "run_times": {"this_property": ["Our DFT code, r²SCAN single point with Bader charges (20 atoms, 90 k-points): 44 s on 4 vCPUs (AMD EPYC)."]}}